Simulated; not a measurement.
{"formula": "Am(OH)3", "space_group": "P6_3/m", "property": "electric field gradients and quadrupole couplings", "method": {"name": "r²SCAN", "program": "dft", "known_error": "In our tests on 74 crystals, none a known magnet or with a U, 83 quadrupole couplings lay typically 10% from the measured ones, but small ones can be far off, and in four salts with nearly degenerate d orbitals Fe's Mössbauer splittings were mostly 1.6 to 3 times too large."}, "notes": ["The gradients are for atoms at rest. Vzz is the tensor's principal value of largest size. A coupling is the size of eQVzz/h, for the isotope's tabulated quadrupole moment Q (Stone, IAEA, INDC(NDS)-0833, 2021).", "Spin–orbit coupling is left out, which can move the gradients at and beside Am. In our tests it moved some heavy elements' by next to nothing, and Bi's in Bi₂Se₃ by over half.", "Our tests had no ²H. Where water or a CH₃, NH₃ or NH₄ group turns, a measured coupling is an average, and can be far smaller.", "The remaining notes are on the crystal's structure and ground state.", "Nearly all the compounds of Am from which the hull is built are copies of like elements' compounds, so a missing competing phase is likelier than usual.", "A partly filled 5f shell has several states in r²SCAN, and a calculation can end in one that is up to 0.1 eV per atom above the lowest, with another gap and another ranking of the magnetic orders. In our tests against measurement, r²SCAN bound trivalent americium too weakly, by about 0.8 eV for each Am atom, and tetravalent by 0.4. So it can make americium divalent where it really isn't.", "The ground state's moments on americium are the spins alone, without the orbital moments that spin–orbit coupling brings. In trivalent americium, the usual kind, the orbital moment cancels the spin, so americium may really have no moment.", "r²SCAN puts the filled 5f levels of americium too high and the empty ones too low, so the real gap may be much wider than r²SCAN's, as it was by 1.5 to 2 eV in our tests of three dioxides.", "The ground state's two gaps alone don't show whether spin–orbit coupling has inverted the bands.", "With spin–orbit coupling a gap in r²SCAN is usually too narrow, unless the bands are inverted, so it needn't be nearer the real one than the gap without.", "r²SCAN can choose the wrong magnetic order, or give one to a crystal that really has none."], "caution": "The crystal's structure or ground state is in some doubt; see the notes after the results.", "values": {"sites": {"Am": {"Vzz_1e21_V_per_m2": null}, "O": {"Vzz_1e21_V_per_m2": 13.1, "asymmetry": 0.04, "Vzz_axis": "at right angles to c (towards a neighbouring H)", "isotope": "17O", "quadrupole_coupling_size_MHz": 8.08, "highest_NQR_line_MHz": 2.42}, "H": {"Vzz_1e21_V_per_m2": 4.55, "asymmetry": 0.01, "isotope": "2H", "quadrupole_coupling_size_MHz": 0.314, "highest_NQR_line_MHz": 0.236}}}, "structure": {"cell": {"a": 6.421, "c": 3.727}, "sites": [["Am", "2c", "1/3", "2/3", 0.25], ["O", "6h", 0.3922, 0.0824, 0.25], ["H", "6h", 0.274, 0.1329, 0.25]], "relaxed_in": "r²SCAN", "starting_structure": "a guess, made by putting other elements into another crystal's structure, with its cell estimated from like compounds, by learned potentials and a fit to DFT's volumes"}, "ground_state": {"method": "r²SCAN", "program": "dft", "energy_above_hull_meV_per_atom": 0, "magnetic_order": "antiferromagnetic"}, "notes_on_the_results": {"notes": ["In 10²¹ V/m², Vzz comes out as −13.3 (asymmetry 0.26) at Am. That isn't given as a value, since the f shell may be partly filled, and this calculation can't be relied on for which of its orbitals are filled.", "Among the atoms of O, Vzz lies along 3 different directions.", "By Löwdin's projections, O's p orbital along the axis of Vzz holds 1.45 electrons, and the two across it 1.78 each on average. These counts move charge from anions to cations, so they compare only between sites with like neighbours, and to about 0.03 electron. In our tests such counts followed large changes of a gradient, but not always those of about 10%.", "The gradients are those of the magnetic state, whose order, uneven filling of the orbitals or slight distortion can give a site a gradient or an asymmetry that the structure's symmetry forbids. Where it makes a site's atoms differ, the largest is given. Vzz runs from +12.5 to +13.1 at O. An NQR line leaves out the hyperfine field of that order, which would split it.", "The remaining notes are on the crystal's structure and ground state.", "In its magnetic order, a distortion strains the crystal by up to 0.7% and shifts atoms by up to 0.06 Å, which is averaged out in the structure that is given."]}, "run_times": {"this_property": ["r²SCAN single point with electric field gradients (28 atoms, 180 k-points, spin-polarised): 78 s on 16 vCPUs (Intel Xeon).", "r²SCAN single point (28 atoms, 180 k-points, spin-polarised): 75 s on 16 vCPUs (Intel Xeon).", "Together these used 41 vCPU-minutes."]}}